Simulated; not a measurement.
{"material": "amorphous Ge₉Se₉₁", "family": "selector and phase-change alloys", "design": {"base": "Se", "second": "Ge", "second_percent": 9, "third": null, "third_percent": 0, "fourth": null, "fourth_percent": 0}, "nominal_atomic_percent": {"Ge": 9.0, "Se": 91.0}, "method": "A learned potential (a NEP) cooled 6 melts of about 100 atoms (starting temperature 1200 K) at 0.7 K/ps, under 0.3 GPa, and another, PET-MAD, annealed them. r²SCAN+rVV10 then relaxed each glass's atoms and volume at 0 K. The melts were cooled under a load, which was chosen to bring six trial glasses near their measured densities. So fast a quench leaves more disorder than a real glass has, and the composition may really crystallise or unmix. VASP then calculated the cells in r²SCAN+rVV10 at one k-point, without spin. A cell counts as relaxed if no force is over 0.15 eV/Å. A learned potential proposes how the ions follow a strain or a field, and directions in which it slides are pinned. That can leave one cell's modulus a fifth too high. The moduli are Voigt's averages, an upper bound. Neighbours are counted within 0.4 Å of the sum of their covalent radii but not across four-membered rings, and their means are over the atoms. The mean bond length averages each kind of bond's median. The formation energy is from the elements' crystals and molecules, whose runs had their own cutoff and k-meshes, with no correction. The electrons' responses are plain r²SCAN's. The spectrum is of independent electrons on a finer mesh, with the empty bands raised by HSE06's shift. Tauc's line is fitted where α is 100,000 to 400,000 per cm. The index is at 1550 nm, from that spectrum alone. The index leaves out the defects' absorption, below the Tauc gap or under 0.25 eV in r²SCAN. A nearly gapless cell's index can be a fifth from the others'.", "check_against_measurements": {"summary": "Against measurements on chalcogenide films and glasses, this method's mean error, and its root-mean-square error in a change, were: density 3% low and 4% (32 cases, and 1 with no value); Young's modulus 14% low and 20% (32 cases); index 7% high and 11% (18 cases); dielectric constant κ 4% high and 24% (8 cases, and 2 with no value); Tauc gap 22% low and 29% (27 cases). Over amorphous materials of all sorts, they were 1% high and 2% for 50 bond lengths, and 1% high and 13% for 53 coordination numbers. Between like materials the Tauc gap did no better than predicting no change. There were too few cases to judge dielectric constant κ. No formation energy or thermal conductivity was compared.", "properties": {"density": {"bar": "met", "least_change_taken_as_resolved": "10%"}, "Young's modulus": {"bar": "missed, with an error in a change of 20%, against a bar of 13% and 44% for predicting no change", "least_change_taken_as_resolved": "22%"}, "refractive index": {"bar": "missed, with an error in a change of 11%, against a bar of 3.5% and 22% for predicting no change", "least_change_taken_as_resolved": "13%"}, "mean bond length": {"bar": "missed, with an error in a change of 2.7% among films, against a bar of 2% and 22% for predicting no change", "least_change_taken_as_resolved": "4%"}, "mean coordination number": {"bar": "missed, with an error in a change of 13% (15% among films), against a bar of 10% and 69% for predicting no change", "least_change_taken_as_resolved": "17%"}}, "failed": {"Tauc gap, between like materials": "an error in a change of 29%, against a bar of 9% and 24% for predicting no change"}}, "remarks": ["Tauc's line is fitted to the cells' mean r²SCAN spectrum of independent electrons, raised by that much, where α is 100,000 to 400,000 cm⁻¹."], "caution": "Some of these results are doubtful; see the notes after them.", "density_g_per_cm3": {"mean": 4.172, "standard_error": 0.023, "cells": 6}, "youngs_modulus_gpa": {"mean": 11.624, "standard_error": 0.353, "cells": 6}, "refractive_index": {"mean": 2.562, "standard_error": 0.015, "cells": 4}, "static_dielectric_constant": {"mean": 8.376, "standard_error": 0.592, "cells": 4}, "tauc_gap_ev": {"mean": 1.557, "standard_error": 0.035, "cells": 4}, "mean_coordination": {"mean": 2.177, "standard_error": 0.003, "cells": 6}, "mean_bond_length_angstrom": {"mean": 2.367, "standard_error": 0.001, "cells": 6}, "formation_energy_ev_per_atom": {"mean": 0.01, "standard_error": 0.002, "cells": 6}, "reuss_lower_bound_on_youngs_modulus_gpa": 10.018, "neighbours": {"Ge": {"Se": {"number": 4.0, "median_distance_angstrom": 2.388}}, "Se": {"Ge": {"number": 0.396, "median_distance_angstrom": 2.388}, "Se": {"number": 1.601, "median_distance_angstrom": 2.356}}}, "spectrum": {"note": "Near and below the gap it includes the defect states that so fast a quench leaves.", "photon_energy_ev": [0.6, 1.1, 1.6, 2.1, 2.6, 3.1, 3.6, 4.1, 4.6], "epsilon_2": [0.0, 0.657, 0.162, 1.435, 4.381, 6.151, 7.211, 7.3, 6.382]}, "notes_on_the_results": {"remarks": ["Cell 1's response to a field is kept, but is doubtful. Its gap in r²SCAN is under 0.25 eV on the spectrum's finer mesh, and defect levels often inflate such a cell's ε∞, which here is 7.9.", "Where a cell's gap on that mesh is over 0.25 eV, ε∞ is 6.4, 6.3, 6.7.", "HSE06's highest filled and lowest empty levels at Γ, which may be a defect's, lie 0.57, 1.91, 1.85, 1.84 eV apart in the cells. It puts the six levels on each side of the gap 0.61 eV further apart, on average, than r²SCAN does.", "The cells' own indices are 2.588, 2.549, 2.526, 2.583, and those cells' mean density is 4.185 g/cm³."]}, "run_times": ["melt and quench on a learned NEP in LAMMPS, and an anneal on PET-MAD-S 1.6, 6 runs (100 atoms): 666 to 1,115 s each on 4 vCPUs (AMD EPYC, Intel Xeon).", "r²SCAN+rVV10 relaxation in VASP, 6 runs (100 atoms): 445 to 2,414 s each on 16 vCPUs (AMD EPYC, Intel Xeon).", "r²SCAN response to a field in VASP, 4 runs (100 atoms): 1,702 to 2,681 s each on 16 vCPUs (AMD EPYC).", "r²SCAN+rVV10 force constants in VASP, 4 runs (100 atoms): 640 to 762 s each on 16 vCPUs (AMD EPYC).", "r²SCAN+rVV10 elastic constants in VASP, 6 runs (100 atoms): 653 to 1,167 s each on 16 vCPUs (AMD EPYC, Intel Xeon).", "HSE06 levels in VASP, 4 runs (100 atoms): 159 to 277 s each on 16 vCPUs (AMD EPYC).", "r²SCAN optical spectrum in VASP, 4 runs (100 atoms): 412 to 690 s each on 16 vCPUs (AMD EPYC, Intel Xeon)."]}